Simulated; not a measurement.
{"formula": "La2(SeO3)3", "space_group": "Pnma", "property": "point defect", "of": {"defect": "F on O's site", "site": ["O", "4c", 0.1565, 0.25, 0.0682]}, "method": {"name": "r²SCAN supercell at one k-point, searched from several starting structures in PBEsol, corrected for its size, and set against HSE06's band edges", "program": "VASP 6.6.1, with our DFT code for the band edges and the permittivity, and pydefect 0.10.1 for the correction"}, "notes": ["The remaining notes are on the crystal's structure and ground state.", "The gap in r²SCAN is typically 20 to 30% too narrow, by our tests."], "caution": "Some of these results are doubtful; see the notes after them.", "values": {"host_band_gap_eV": 5.05, "stable_charges": [1, 0, -1], "transition_levels": [{"charges": "+1/0", "above_valence_band_eV": 2.04, "below_conduction_band_eV": 3.02}, {"charges": "0/-1", "above_valence_band_eV": 2.5, "below_conduction_band_eV": 2.55}], "formation_energy_with_fermi_level_at_valence_band_top_eV": {"+1": -0.93, "0": 1.11, "-1": 3.62}, "formation_energy_with_fermi_level_in_mid_gap_eV": 1.09, "growth_for_these_energies": {"favours_the_defect": "most", "chemical_potentials_from_elements_at_0_K_eV": {"F": -2.99, "O": -1.1}, "in_equilibrium_with": ["O₂ gas at 1000 K and 1 bar", "elemental Se", "solid La₃(SeO₃)₄F (structure by analogy)"]}, "unpaired_electrons": {"+1": 0, "0": 1, "-1": 0}, "capture_of_a_carrier": {"charge_before": 0, "captures": "electron", "zero_phonon_line_eV": 2.55, "relaxation_energy_eV": 1.03, "mean_phonon_energy_meV": 62, "huang_rhys_factor": 16.6, "classical_barrier_to_nonradiative_capture_eV": 0.56, "emission_peak_if_radiative_eV": 1.52, "emission_width_at_300_K_eV": 0.65}}, "structure": {"cell": {"a": 8.476, "b": 14.327, "c": 7.1}, "sites": [["La", "8d", 0.1987, 0.0639, 0.1813], ["Se", "4c", 0.4572, 0.25, 0.408], ["Se", "8d", 0.0478, 0.1245, 0.68], ["O", "4c", 0.1565, 0.25, 0.0682], ["O", "8d", 0.0572, 0.6557, 0.7618], ["O", "8d", 0.0745, 0.0403, 0.8508], ["O", "8d", 0.1149, 0.575, 0.413], ["O", "8d", 0.2004, 0.0974, 0.534]], "relaxed_in": "r²SCAN", "starting_structure": "a measured one from the Crystallography Open Database"}, "ground_state": {"method": "r²SCAN", "program": "our DFT code", "energy_above_hull_meV_per_atom": 0, "magnetic_order": "none"}, "notes_on_the_results": {"notes": ["Charges from +1 to −1 were calculated, in a supercell of 112 atoms whose images lie 11.1 Å apart. There, at one mean-value k-point, away from Γ, VASP relaxed twelve defect structures with PBEsol, and then, with r²SCAN, the best at each charge that the defect held. A relaxation stops, often at its first step in the second functional, once it is predicted to gain under 4 meV more in the first or 8 meV in the second, and that gain is counted. One that runs out of steps may have up to 50 meV left. The size correction (after Kumagai and Oba) uses a static permittivity of 11.0 to 12.3 by axis. Of three sites it is on the one that is lowest at a charge of +1, by 0.16 and 0.26 eV in PBEsol. Its other charges were started only there, and on another site its levels may differ. Of the five sites that O has, only three were calculated.", "Aligned by the mean electrostatic potential, HSE06's valence-band top lies 0.59 eV below r²SCAN's, and its conduction-band bottom 0.42 eV above r²SCAN's, whose gap is 4.04 eV with the supercell's settings. Unless it is said below, a deep level stays put while those edges move, so its depth changes by that edge's shift.", "At a charge of +1, it has 1 Se at 1.87 Å, where O had 1 Se at 1.70 Å, and lies 0.3 Å off the site. At a charge of 0, with one unpaired electron and 55% of the atoms' spin on one Se, it has 2 La at 2.52 Å, 1 Se at 2.70 Å and 4 O at 2.72 to 2.82 Å, where O had 1 Se at 1.70 Å and 2 O at 2.56 Å, and lies 0.4 Å off the site. At a charge of −1, it has 2 La at 2.44 Å, 4 O at 2.73 to 2.76 Å and 1 Se at 2.90 Å, where O had 1 Se at 1.70 Å and 2 O at 2.56 Å, and lies 0.6 Å off the site, and one Se atom has moved 0.8 Å away from the defect's site.", "At a charge of 0 the defect can capture an electron from the conduction-band bottom, which frees 2.55 eV. The atoms then move, by 3.8 amu^½ Å in mass-weighted distance, and give 1.03 eV to phonons, so the emission peaks at 1.52 eV. Of that relaxation, 0.30 eV is the correction for the cell's size, mostly for the ions' polarisation beyond it. The motion and its forces are only those within the cell. By the forces that set off that motion, the phonons' mean energy is 62 meV, and so the Huang–Rhys factor is 17. That makes the band 0.59 eV wide at half its height in the cold, and 0.65 eV at 300 K. The two states' parabolas cross 0.56 eV up, which is the classical barrier to capture without light. Any error in HSE06's gap passes into these energies. Stiff modes rule the phonons' mean energy, so the Huang–Rhys factor is a lower bound. The electron is taken from its band's edge, though by this method it first traps itself in this crystal, by 1.40 eV, which would lower the zero-phonon line by as much. In our tests in GaN, this method's emission peaks were 0.15 to 0.9 eV too low.", "Much of the conduction-band bottom lies on La, whose 4f levels r²SCAN misplaces, so the defect's levels are less sure than usual.", "F₂ and O₂ are taken as no richer than at 1000 K and 1 bar, and all else is at 0 K. With the Fermi level less than 0.93 eV above the valence-band top, or less than 1.44 eV below the conduction-band bottom, its energy is below zero, so it would form until it had pushed the Fermi level back.", "Only the nearest neighbours are listed, so longer bonds may be left out. HSE06 often makes so wide a gap too narrow, by a few tenths of an eV or, in the widest, by over 2 eV, so levels may lie further from one edge or both than is given, and one just inside the true gap may be missed. The edges' error also passes into the formation energies of charged states, and of those with a shallow or localised carrier.", "The remaining notes are on the crystal's structure and ground state.", "Learned potentials relaxed some other structures of this formula and put them higher, and DFT didn't calculate them, so one may still be lower."], "on_the_method": {"known_error": "Twenty donors' levels were 0.15 eV from measured ones on average, but the seven deeper than 0.1 eV were 0.4 off and the worst 1.4; formation energies were 0.5 eV off for Schottky and Frenkel pairs, nearly all in halides, and a like calculation of neutral oxygen vacancies was 0.8 eV off."}}, "run_times": {"this_property": ["Our DFT code, r²SCAN single point (56 atoms, 12 k-points): 23 s on 4 vCPUs (AMD EPYC).", "Our DFT code, HSE06 single point with band energies (56 atoms, 8 k-points, bands at 1 k-point): 6.2 min on 32 vCPUs (AMD EPYC).", "Our DFT code, r²SCAN single point with band energies (56 atoms, 24 k-points, bands at 4 k-points): 18 s on 16 vCPUs (AMD EPYC).", "Our DFT code, r²SCAN DFPT Γ-point phonons, permittivity and Born charges with their ground state (56 atoms, 12 k-points, further k-points of its own for the field's response): 3.9 min on 16 vCPUs (AMD EPYC).", "pydefect, finite-size charge corrections, 13 runs: 2 to 3 s each on 4 vCPUs, summing to 29 s.", "Its runs, timed or not, include those on the perfect crystal, and any on an element, but not those behind its hull of competing phases."]}}